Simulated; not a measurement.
{"formula": "Be2TeSe", "space_group": "P-4m2", "property": "infrared spectrum", "method": {"name": "r²SCAN, from the harmonic vibrations at Γ and the Born charges", "program": "dft", "known_error": "In our tests of r²SCAN on 200 measured infrared and Raman lines of 41 crystals, half of the frequencies were within 1.6% and nine in ten within 7%, soft ones worst, but no intensity was compared with a measurement."}, "notes": ["By symmetry, the optical modes are A1, seen in Raman spectra alone; and 2B2 + 3E, seen in both Raman and infrared spectra.", "Only a few kinds of bond are examined in naming a mode's motion, so it may also stretch others.", "The lines are at their harmonic, transverse frequencies. Stability away from Γ wasn't calculated. Intensities are areas, averaged over directions and for a mole of the formula as it's written. A relative one has the largest as 100, and is null where symmetry forbids the line. Brackets give the direction of the field that is absorbed. Only the main shares of the kinetic energy are given.", "The values leave out spin–orbit coupling.", "The remaining notes are on the crystal's structure and ground state.", "The gap in r²SCAN is typically 20 to 30% too narrow, by our tests.", "With spin–orbit coupling a gap in r²SCAN is usually too narrow, so it needn't be nearer the real one than the gap without."], "values": {"infrared_active_lines": 5, "strongest_line_cm-1": 481, "its_intensity_km_per_mol": 815, "total_intensity_km_per_mol": 1730, "highest_polar_longitudinal_frequency_cm-1": 530, "lines": [{"frequency_cm-1": 122, "symmetry": "E (⊥ c)", "relative_intensity": 0, "raman_active": true, "kinetic_energy": "Se 55%, Te 38%"}, {"frequency_cm-1": 190, "symmetry": "B2 (∥ c)", "relative_intensity": 0, "raman_active": true, "kinetic_energy": "Se 60%, Te 40%"}, {"frequency_cm-1": 400, "symmetry": "E (⊥ c)", "relative_intensity": 41, "raman_active": true, "kinetic_energy": "Be 92%", "motion": "stretches Be–Se"}, {"frequency_cm-1": 471, "symmetry": "B2 (∥ c)", "relative_intensity": 71, "raman_active": true, "kinetic_energy": "Be 92%", "motion": "stretches Be–Te and Be–Se"}, {"frequency_cm-1": 481, "symmetry": "E (⊥ c)", "relative_intensity": 100, "raman_active": true, "kinetic_energy": "Be 94%", "motion": "stretches Be–Te"}, {"frequency_cm-1": 567, "symmetry": "A1", "relative_intensity": null, "raman_active": true, "kinetic_energy": "Be 100%", "motion": "stretches Be–Te and Be–Se"}]}, "structure": {"cell": {"a": 3.834, "c": 5.407}, "sites": [["Be", "2g", 0, 0.5, 0.2705], ["Te", "1a", 0, 0, 0], ["Se", "1c", 0.5, 0.5, 0.5]], "relaxed_in": "r²SCAN", "starting_structure": "a calculated one from the Open Quantum Materials Database"}, "ground_state": {"method": "r²SCAN", "program": "dft", "energy_above_hull_meV_per_atom": 42, "magnetic_order": "none"}, "notes_on_the_results": {"notes": ["The Born charges, as means over directions and each element's atoms, are 1.55 for Be, −1.32 for Te and −1.79 for Se."]}, "run_times": {"this_property": ["r²SCAN DFPT Γ-point phonons, permittivity and Born charges with their ground state (4 atoms, 245 k-points, further k-points of its own for the field's response): 23 s on 4 vCPUs (AMD EPYC)."]}}